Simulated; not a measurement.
{"formula": "Hf6CuTe2", "space_group": "P-62m", "property": "electric field gradients and quadrupole couplings", "method": {"name": "r²SCAN", "program": "dft", "known_error": "In our tests on 74 crystals, 83 quadrupole couplings of various elements lay typically 10% from the measured ones, and within 25% four times in five, though small ones can be far off."}, "notes": ["The gradients are for atoms at rest. Vzz is the tensor's principal value of largest size. A coupling is the size of eQVzz/h, for the isotope's tabulated quadrupole moment Q (Stone, IAEA, INDC(NDS)-0833, 2021). A site's number counts its element's sites in the structure's order.", "Spin–orbit coupling is left out, which can move the gradients at and beside Hf and Te. In our tests it moved some heavy elements' by next to nothing, and Bi's in Bi₂Se₃ by over half."], "caution": "Some of these results are doubtful; see the notes after them.", "values": {"sites": {"Hf1": {"Vzz_1e21_V_per_m2": -23.9, "asymmetry": 0.54, "isotope": "177Hf", "quadrupole_coupling_size_MHz": 1945, "highest_NQR_line_MHz": 404}, "Hf2": {"Vzz_1e21_V_per_m2": 8.08, "asymmetry": 0.96, "isotope": "177Hf", "quadrupole_coupling_size_MHz": 659, "highest_NQR_line_MHz": 127}, "Cu": {"Vzz_1e21_V_per_m2": -5.08, "asymmetry": 0.0, "Vzz_axis": "along c", "isotope": "63Cu", "quadrupole_coupling_size_MHz": 27.0, "highest_NQR_line_MHz": 13.5}, "Te": {"Vzz_1e21_V_per_m2": -3.64, "asymmetry": 0.0}}}, "structure": {"cell": {"a": 7.542, "c": 3.771}, "sites": [["Hf", "3f", 0.4036, 0, 0], ["Hf", "3g", 0.7615, 0, 0.5], ["Cu", "1a", 0, 0, 0], ["Te", "2d", "1/3", "2/3", 0.5]], "relaxed_in": "r²SCAN", "starting_structure": "a calculated one from the Alexandria database"}, "ground_state": {"method": "r²SCAN", "program": "dft", "energy_above_hull_meV_per_atom": 20, "magnetic_order": "none"}, "notes_on_the_results": {"notes": ["By Löwdin's projections, Cu's d orbitals hold 9.56 electrons, and dxy + dx²−y² − (dxz + dyz)/2 − dz² is +0.02, with z along the axis of Vzz. These counts move charge from anions to cations, so they compare only between sites with like neighbours, and to about 0.03 electron. A positive imbalance makes Vzz more positive, but uneven p orbitals, which aren't counted, often outweigh it.", "At Hf1, Hf2 and Te, a coarser mesh of k-points may change the gradient by up to a quarter, or by 0.04 × 10²¹ V/m² where it is small.", "Where the asymmetry is near 1, Vzz's sign and axis say little."]}, "run_times": {"this_property": ["r²SCAN single point with electric field gradients (9 atoms, 2,662 k-points): 47 s on 16 vCPUs (AMD EPYC).", "r²SCAN single point with electric field gradients (9 atoms, 1,377 k-points): 1.9 min on 4 vCPUs (Intel Xeon).", "r²SCAN single point (9 atoms, 637 k-points): 93 s on 4 vCPUs (Intel Xeon).", "Together these used 26 vCPU-minutes."]}}